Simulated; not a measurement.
{"formula": "InGeSbO6", "space_group": "P4_2nm", "property": "second-order optical susceptibility", "method": {"name": "r²SCAN perturbation theory to third order, for the electrons at low frequency with the ions held", "program": "The DFT code, with our own scripts for the figures over directions", "known_error": "In our tests on 17 crystals with gaps over 1.5 eV in r²SCAN, a main entry was typically 15% from the one measured with infrared light and at worst 3 times it, in NaNO₂, and small entries were far rougher."}, "notes": ["The response has local fields but no excitons, and keeps r²SCAN's own gap, which is about 1.5 eV on its k-mesh, though a mesh can miss the band edges.", "d is half of χ⁽²⁾, in Voigt's notation with x, y and z along a, b and c. Symmetry, and Kleinman's at low frequency, gives the entries that aren't listed, and all change sign in the inverted crystal.", "A powder's d is Kurtz and Perry's root mean square over orientations, which ignores phase matching. The largest d is a size, without its sign.", "Miller's ratio is the powder's d over the cube of the mean linear susceptibility.", "The values leave out spin–orbit coupling.", "The remaining notes are on the crystal's structure and ground state.", "The gap of an oxide of Zn, Cd, In or tetravalent Sn in r²SCAN is often half the real one."], "values": {"powder_d_pm_per_V": 0.51, "largest_d_with_pump_and_harmonic_polarised_alike_pm_per_V": 0.84, "light_polarised_for_that_d": "along c", "d_pm_per_V": {"d33": -0.84, "d31": 0.49}, "refractive_indices_for_light_polarised": {"across c": 2.022, "along c": 2.099}, "miller_ratio_pm_per_V": 0.016}, "structure": {"cell": {"a": 4.662, "c": 9.251}, "sites": [["In", "2a", 0, 0, 0], ["Ge", "2a", 0, 0, 0.332], ["Sb", "2a", 0, 0, 0.667], ["O", "4c", 0.1801, 0.1801, 0.4937], ["O", "4c", 0.1976, 0.1976, 0.1817], ["O", "4c", 0.2089, 0.2089, 0.8224]], "relaxed_in": "r²SCAN", "starting_structure": "a calculated one from the Alexandria database"}, "ground_state": {"method": "r²SCAN", "program": "dft", "energy_above_hull_meV_per_atom": 46, "magnetic_order": "none"}, "run_times": {"this_property": ["r²SCAN DFPT Raman tensors and χ⁽²⁾ with their ground state (18 atoms, 75 k-points, 256-point k-mesh for the density and further k-points of its own for the field's response): 6.5 min on 16 vCPUs (Intel Xeon)."]}}